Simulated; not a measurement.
{"formula": "Rb4Y3ScS8", "space_group": "R-3m", "property": "effective masses", "method": {"name": "r²SCAN+rVV10 without spin–orbit coupling or phonons, as the bare bands' conductivity masses, averaged over each edge's carriers at 300 K", "program": "The DFT code and BoltzTraP2 26.3.1", "known_error": "In our tests against HSE06 with spin–orbit coupling, r²SCAN's mean masses were 8% off for the electrons of 12 semiconductors and 13% off for the holes of nine, which were mostly too light."}, "notes": ["A carrier's mass is the harmonic mean over directions.", "The distance to the next band is the least at one k-point, among the states within 0.1 eV of the edge.", "Spin–orbit coupling splits a degenerate valence top, and can make the holes' density-of-states mass lighter.", "The calculated cell is nearly 4 copies of a smaller one. That folds the bands, so the next band can be the same one, brought from another wavevector.", "The remaining notes are on the crystal's structure and ground state.", "The gap in r²SCAN+rVV10 is typically 20 to 30% too narrow, by our tests."], "values": {"electron_mass_mₑ": 0.75, "electron_masses_by_direction_mₑ": {"in the ab plane": 0.68, "along c": 0.95}, "electron_density_of_states_mass_mₑ": 0.81, "effective_density_of_conduction_states_at_300_K_per_cm3": 1.8e+19, "distance_to_the_next_conduction_band_eV": 0.04, "hole_mass_mₑ": 0.88, "hole_masses_by_direction_mₑ": {"in the ab plane": 0.63, "along c": 4.5}, "hole_density_of_states_mass_mₑ": 1.8, "effective_density_of_valence_states_at_300_K_per_cm3": 5.9e+19, "distance_to_the_next_valence_band_eV": 0.0}, "structure": {"cell": {"a": 7.988, "c": 22.795}, "sites": [["Rb", "3a", 0, 0, 0], ["Rb", "9e", 0.5, 0, 0], ["Y", "9d", 0.5, 0, 0.5], ["Sc", "3b", 0, 0, 0.5], ["S", "6c", 0, 0, 0.2318], ["S", "18h", 0.1611, 0.8389, 0.5634]], "relaxed_in": "r²SCAN+rVV10", "starting_structure": "a calculated one from the Alexandria database"}, "ground_state": {"method": "r²SCAN+rVV10", "program": "dft", "energy_above_hull_meV_per_atom": 9, "magnetic_order": "none"}, "notes_on_the_results": {"notes": ["Two bands meet at the valence top, to within 5 meV."]}, "run_times": {"this_property": ["r²SCAN+rVV10 single point with band energies, 5 runs (16 atoms, 25 k-points): from 5 s (bands at 24 k-points) to 23 s (bands at 320 k-points) on 16 vCPUs (AMD EPYC), summing to 74 s.", "r²SCAN+rVV10 single point with band energies (16 atoms, 25 k-points, bands at 6 k-points): 8 s on 4 vCPUs (AMD EPYC).", "BoltzTraP2, band interpolation and Boltzmann transport (16 atoms, 6 bands, 249 irreducible k-points): 14 s on 4 vCPUs (AMD EPYC).", "Together these used 21 vCPU-minutes."]}}